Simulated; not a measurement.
{"formula": "UCuGa", "space_group": "P6_3/mmc", "property": "surface energy and work function", "of": {"face": "(1 1 -2 0)", "termination": "UCuGa, with UCuGa at 2.31 Å beneath it as cut"}, "method": {"name": "r²SCAN on a slab", "program": "dft", "known_error": "In our r²SCAN tests on four faces of Fe and Ni, work functions were 0.25 to 1.0 eV too low, and Fe's mean surface energy matched measurement; other magnets' are untested."}, "notes": ["The slab was started in the crystal's magnetic order, and no other was tried at the face.", "Its f electrons can settle in other orbitals than the crystal's, which isn't checked directly. In our tests that moved a metal's surface energy by about 0.1 J/m², and made an oxide's far too high.", "The surface stress is rough: in our test on one face of a metal, it went from 0.8 to 1.9 N/m with the mesh and the thickness.", "The moments are sizes, for each element's outermost atoms, however deep those lie. Each is within a sphere whose radius is about 0.4 of its atom's shortest bond, so a change in that bond at the face changes the value by that alone.", "The cut breaks 17.5 U–Cu (3.03 Å), 17.5 U–Ga (3.03 Å) and 8.7 Cu–Ga (2.67 Å) bonds per nm², for the two new faces together.", "The slab is bare and stoichiometric. A learned potential (PET-OMat) chose its cut and starting positions, from which r²SCAN relaxed it. A reconstruction may have been missed, and no other thickness was tried.", "The values leave out spin–orbit coupling.", "The remaining notes are on the crystal's structure and ground state.", "A partly filled 5f shell has several states in r²SCAN, and a calculation can end in one that is up to 0.1 eV per atom above the lowest, with another gap and another ranking of the magnetic orders. In our tests, r²SCAN's volumes for metals with moments on uranium ran from 4% too small to 7% too large.", "DFT can miss strong correlation in the 5f bands of uranium, so the real states at the Fermi level may be quite different.", "r²SCAN can give a metal moments that are too large, or that the real one lacks, and can choose the wrong order."], "caution": "The crystal's structure or ground state is in some doubt; see the notes after the results.", "values": {"surface_energy_J_per_m2": 1.5, "work_function_eV": 3.87, "tensile_surface_stress_averaged_over_directions_N_per_m": 1.7, "outer_atoms_move_out_from_slab_middle_A": {"U": -0.03, "Ga": 0.09, "Cu": -0.11}, "moment_within_spheres_of_topmost_atoms_μB": {"U": 2.61}, "their_moment_within_spheres_in_the_crystal_μB": {"U": 2.32}}, "structure": {"cell": {"a": 4.62, "c": 5.722}, "sites": [["U", "2a", 0, 0, 0], ["Cu", "2c", "1/3", "2/3", 0.25], ["Ga", "2d", "1/3", "2/3", 0.75]], "relaxed_in": "r²SCAN", "starting_structure": "a calculated one from the Materials Project", "slab": {"atoms": 36, "thickness_A": 13.9, "surface_cell": {"a": 5.72, "b": 8.0, "gamma": 90.0}}}, "ground_state": {"method": "r²SCAN", "program": "dft", "energy_above_hull_meV_per_atom": 0, "magnetic_order": "antiferromagnetic"}, "notes_on_the_results": {"notes": ["The remaining notes are on the crystal's structure and ground state.", "Learned potentials relaxed some other structures of this formula and put them higher, and DFT didn't calculate them, so one may still be lower.", "The ground state's moments on uranium are the spins alone, without the orbital moments that spin–orbit coupling brings. The real moments on uranium, and their order, may be quite different, and in many such metals they vanish."]}, "run_times": {"this_property": ["The learned potential PET-OMat, first guess at the structure, which DFT may not use (12 atoms): 8 s on 4 vCPUs (AMD EPYC).", "The learned potential PET-OMat, screening and relaxations of candidate slabs, 3 runs (at most 96 atoms): from 34 s (1 face) to 3.2 min (13 faces) on 16 vCPUs, summing to 4.3 min.", "r²SCAN relaxation in a fixed cell, 4 runs (spin-polarised, cell with vacuum): from 70 s (36 atoms, 35 k-points, 4 steps) to 7.6 min (24 atoms, 40 k-points, 7 steps) on 16 vCPUs, summing to 15 min.", "r²SCAN single point, 7 runs (spin-polarised): from 23 s (12 atoms, 1,008 k-points) to 6.4 min (36 atoms, 70 k-points, cell with vacuum) on 16 vCPUs, summing to 17 min.", "Together these used 9.6 vCPU-hours.", "These runs were for 4 cuts of its faces together."]}}